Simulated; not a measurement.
{"formula": "Ba2Cd2As3", "space_group": "C2/m", "property": "orbital make-up of the electronic states", "method": {"name": "r²SCAN+rVV10, with Löwdin's projections of the states", "program": "our DFT code", "known_error": "In our tests on 61 crystals, our DFT code and VASP agreed within 0.05 eV on a centre and 1 point on a share nine times in ten, but another choice of orbitals often changes a share by 10 to 60% of itself, and typically moves a centre by 0.1 eV, or by 0.3 for an early metal's d and 0.7 for a metal's p."}, "notes": ["Our DFT code projects the states on free atoms' orbitals, made orthogonal by Löwdin's method, and our own script averages over energy, so counts and shares are approximate.", "A shell's centre is the mean energy of the middle 80% of its filled states, over all its element's atoms, and its marks are the means around their 10% and 90% points. Its count includes its share of the bonds, so a formally empty shell has one too.", "In our tests against measurement (in arXiv:1505.05245 and arXiv:2007.11150), r²SCAN put the d states of Zn and Cd 1.6 to 3.2 eV too high.", "Energies are from the valence-band top, and states are counted down to −17 eV. A shell may have gaps between its marks, so its centre is a mean and needn't be a level. Weight in a distant band can pull a mark far out, and the centre too.", "The shares of the highest filled and the lowest empty state are means over any states that are degenerate with them. Those within 0.3 eV can differ, since a flatter band nearby can outweigh that state.", "The rest of the states lies in shells that aren't named, such as most elements' outer s, or in no orbital, as between the atoms. Most metals' empty p shells aren't projected on, so their neighbours' counts and shares take in part of that weight.", "The empty d shell of Ba is projected on for the shares, and not for the counts.", "The d shell of Ba is wide enough to take in part of the neighbours' states, so its weight in the filled states can be too high.", "These states are calculated without spin–orbit coupling, which would split Ba 5p."], "caution": "The crystal's structure or ground state is in some doubt; see the notes after the results.", "values": {"filled_shells": {"Ba 5p": {"electrons_per_atom": 6.0, "centre_eV": -13.56, "lower_mark_eV": -13.9, "upper_mark_eV": -12.7}, "Cd 4d": {"electrons_per_atom": 10.0, "centre_eV": -8.98, "lower_mark_eV": -9.5, "upper_mark_eV": -8.5}, "As 4s": {"electrons_per_atom": 1.8, "centre_eV": -10.38, "lower_mark_eV": -12.2, "upper_mark_eV": -7.3}, "As 4p": {"electrons_per_atom": 4.6, "centre_eV": -2.23, "lower_mark_eV": -5.1, "upper_mark_eV": -0.9}}, "shares_within_0.3_eV_of_the_valence_band_top_percent": {"As 4p": 79, "Ba 5d": 15, "Cd 4d": 1, "As 4s": 1, "the rest": 4}, "shares_within_0.3_eV_of_the_conduction_band_bottom_percent": {"As 4p": 32, "Ba 5d": 30, "As 4s": 11, "Cd 4d": 1, "the rest": 27}, "shares_of_the_highest_filled_state_percent": {"As 4p": 86, "Ba 5d": 10, "Cd 4d": 1, "the rest": 3}, "shares_of_the_lowest_empty_state_percent": {"Ba 5d": 34, "As 4p": 21, "As 4s": 13, "the rest": 33}}, "structure": {"cell": {"a": 17.216, "b": 4.56, "c": 12.747, "beta": 126.73}, "sites": [["Ba", "4i", 0.1077, 0, 0.4521], ["Ba", "4i", 0.2314, 0, 0.8318], ["Cd", "4i", 0.0893, 0, 0.1512], ["Cd", "4i", 0.4584, 0, 0.1855], ["As", "4i", 0.1156, 0, 0.9607], ["As", "4i", 0.3482, 0, 0.7005], ["As", "4i", 0.4278, 0, 0.383]], "relaxed_in": "r²SCAN+rVV10", "starting_structure": "a measured one from the Crystallography Open Database"}, "ground_state": {"method": "r²SCAN+rVV10", "program": "our DFT code", "energy_above_hull_meV_per_atom": 0, "magnetic_order": "none"}, "notes_on_the_results": {"notes": ["The highest energy at which Ba 5p holds most of the states is −13.30 eV, and the next band begins 1.55 eV above that.", "The remaining notes are on the crystal's structure and ground state.", "In r²SCAN+rVV10, a gap as narrow as this crystal's is often half the real one, or less."]}, "run_times": {"this_property": ["Our DFT code, r²SCAN+rVV10 single point with density of states, 2 runs (14 atoms, 7×7×7 k-mesh, 13×13×13 k-mesh for the density of states): 5.7 min each on 16 vCPUs (AMD EPYC).", "Of these, the runs added for the analysis of the shells (methods run: r²SCAN+rVV10) used 91 vCPU-minutes.", "Of these, the runs added for the analysis of the band edges (methods run: r²SCAN+rVV10) used 91 vCPU-minutes.", "A calculation may also rest on runs that weren't added for it."]}}